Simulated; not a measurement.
{"formula": "Cu2ZnGeTe4", "space_group": "I-4", "property": "barrier to an atom's migration", "of": {"atom": "Cu", "mechanism": "vacancy", "path": "the easiest"}, "method": {"name": "r²SCAN+rVV10 in a supercell, on paths from nudged elastic bands in the learned potential PET-MAD", "program": "The DFT code, with UPET 0.3.1 and ASE 3.30 for the paths", "known_error": "For vacancies in eight pure metals in our tests, plain r²SCAN missed measured barriers by 0.12 eV on average."}, "notes": ["The barrier is the least energy, above the lowest form of one isolated vacancy, at which the hops that were found join into an endless path. The energy to make the vacancy, its binding to other defects, and zero-point motion are left out.", "The supercell has 64 atoms and repeats every 12.0 Å, with the crystal's lattice held. The vacancy is neutral, since the crystal comes out as a metal. If the real one has a gap, its vacancy may be charged, and have another barrier.", "The potential's own figures, the neighbours at the saddle and the size corrections come from structures that the learned potential PET-MAD relaxed and DFT didn't. The potential was trained on r²SCAN.", "Each energy has its own size correction, for the strain between the defect and its periodic copies, which the potential finds in a cell of 320 atoms.", "An element's sites are numbered in the order in which the structure lists them.", "The search follows a limited number of forms and hops, and can miss a lower path.", "Fixed settings of the search for hops, unless a run says otherwise: BFGS relaxes the defect's forms to 0.015 eV/Å or for 150 steps, whichever comes first. Each hop is first relaxed halfway along, in up to 5 of the roomiest ways past the atoms in between. Only hops that may bear on a barrier, and a few more, get a band, by one of those ways. Another way gets one only if its middle lies below that band's top, so a lower way can be missed. A band starts with 5 to 9 images between its ends, and has springs of 1 eV/Å² and the improved tangent. FIRE moves it to 0.3 eV/Å or for 25 steps, and then, with its top image climbing and looser limits for the others, to 0.04 eV/Å or for 80 steps. A band that passes a resting place is split there. A top image that hasn't settled is then moved on its own, by BFGS. A hop is given up if its ends relax to other places, if over 0.12 eV/Å is left on its top image, or if an atom jumps over 2.2 Å between images. In a larger cell BFGS relaxes each form and saddle to 0.01 eV/Å or for 110 steps, with a saddle kept from moving along its unstable mode, or along its band if none is found. It counts as lost there if its fastest atom's distance to one of its 4 nearest neighbours changes by over 0.3 Å. Any band still running 120 minutes into the search is stopped, and so is any relaxation at 180 minutes.", "Fixed settings of the denser bands in PET-MAD: up to 12 hops that still have no saddle, and may decide the easiest path or the barrier that was asked for, get such bands from two starts, and keep the lower. Those have 7 to 35 images between their ends, whatever number the run has set, and springs of 5 eV/Å². FIRE moves them whole for up to 250 steps, and only then do their top images climb, by BFGS. They are given up 220 minutes into the search, and in this potential the search's other two limits on time are 180 minutes longer than usual.", "Fixed settings of DFT's correction of a hop: it takes up to 10 quasi-Newton steps, which start from the potential's force constants and move no atom over 0.2 Å. They end once the next is predicted to change the energy by under 0.02 eV, or 0.06 after the last that is allowed, and that change is added. A saddle whose first forces reach 0.15 eV/Å (rms) is also tested by a step off it, if any step is left.", "The values leave out spin–orbit coupling.", "The remaining notes are on the crystal's structure and ground state.", "r²SCAN+rVV10 puts Cu's and Ag's filled d levels too high, so such a compound's gap is typically 0.6 to 1.1 eV too narrow, and can close."], "caution": "Some of these results are doubtful; see the notes after them.", "values": {"barrier_eV": 0.99, "path_crosses_the_crystal": "in all three directions", "hops_calculated_in_DFT": [{"between": "Cu1 and Cu2", "length_Å": 4.23, "direction": "along ⟨201⟩", "saddle_above_the_lowest_form_eV": 0.99}, {"between": "Cu2 and Cu2", "length_Å": 5.99, "direction": "along a", "saddle_above_the_lowest_form_eV": 1.13}], "energy_above_the_lowest_form_eV": {"Cu1": 0.0, "Cu2": 0.04}, "neighbours_of_the_moving_atom": {"at_the_limiting_saddle": "4 Te at 2.52 to 2.88 Å and 1 Ge at 3.06 Å", "nearest_other_atom_there": "Zn at 3.19 Å", "nearest_Te_there_had_they_not_moved": "2.27 to 3.07 Å", "nearest_Te_when_it_is_on_its_lattice_site": "4 at 2.57 Å"}, "size_correction_in_the_barrier_eV": -0.02, "by_the_learned_potential_alone": {"barrier_eV": 1.0, "energies_along_the_limiting_hop_without_size_correction_eV": [0.0, 0.16, 0.43, 0.7, 0.93, 1.01, 0.98, 0.86, 0.56, 0.22, 0.02], "limiting_hop_bows_by_Å": 0.9}}, "structure": {"cell": {"a": 5.991, "c": 11.923}, "sites": [["Cu", "2a", 0, 0, 0], ["Cu", "2c", 0, 0.5, 0.25], ["Zn", "2b", 0, 0, 0.5], ["Ge", "2d", 0, 0.5, 0.75], ["Te", "8g", 0.239, 0.2491, 0.1236]], "relaxed_in": "r²SCAN+rVV10", "starting_structure": "a calculated one from the Materials Project"}, "ground_state": {"method": "r²SCAN+rVV10", "program": "dft", "energy_above_hull_meV_per_atom": 11, "magnetic_order": "none"}, "notes_on_the_results": {"notes": ["As the potential relaxes it, without DFT, the vacancy is lowest at Cu1. It is 0.03 eV higher at Cu2.", "For the lowest vacancy, the limiting saddle, the other form and the other saddle, DFT's energy is that of a structure which the potential relaxed and DFT didn't, since DFT's forces on it were already small.", "On the potential's vacancy and saddle, r²SCAN+rVV10 found forces of 0.04 eV/Å (rms), for which the change from relaxing, under 0.02 eV, was only estimated.", "Of 3 candidate hops, the potential has a finished band for each. With no correction for the cell's size, it has the limiting hop's top at 1.01 eV. The lowest hop that this calculation left to the potential is one from Cu1 to Cu1, of 5.99 Å along a, with its top at 1.27 eV.", "In the supercell the potential has 1.01 eV for the saddle that limits its own easiest path, and on the same structures, with no atom moved, a second potential, PET-OMat, has 0.87 eV."]}, "run_times": {"this_property": ["The learned potential PET-MAD, relaxations and nudged elastic bands for a vacancy's hops, then single points of the smaller cell in PET-OMat (63 atoms, at least 3 paths, minima and saddles relaxed again with 319 atoms): 3.5 min on 16 vCPUs (AMD EPYC).", "The learned potential PET-MAD, finite-difference Hessian to precondition DFT's steps, 4 runs (63 atoms): 38 to 46 s each on 4 vCPUs (Intel Xeon), summing to 2.8 min.", "r²SCAN+rVV10 single point, 4 runs (63 atoms, 32 k-points): 74 s to 3.4 min each on 16 vCPUs (AMD EPYC), summing to 7.8 min.", "Together these used 3.2 vCPU-hours."]}}